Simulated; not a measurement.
{"property": "migration barrier of a dopant or an impurity", "host": "InGaZnO4", "host_structure": "ordered crystalline", "guest": "Sb", "defect": "interstitial Sb", "charge": 3, "unpaired_electrons": 0, "choice_of_charge": "A rough first look in r²SCAN tried the charges +5, +3, +1 and −1. This one was taken as the lowest of those over part of the gap. It needn't be the stable one at a given Fermi level.", "definition": "The highest point of the lowest path that was found on which the guest can travel without end in at least one direction, counted from the defect's lowest form (a form is a relaxed local minimum), at a fixed charge and spin. As for diffusion in equilibrium, the path needn't pass through that form, though a guest that starts there has to get out of it first. The guest may take a host atom's site while that atom stays beside it (within 3.3 Å for the lowest form, unless the path has a lower one, and about 4.6 Å on the way, or 0.3 Å more in the larger cell). It leaves out the energy to form the defect, and any trapping at others.", "method": "Plane-wave PAW DFT in our DFT code, on the host's r²SCAN lattice, with the supercell fixed and all atoms free. Forms were relaxed from many starts and joined by climbing-image elastic bands, in r²SCAN at 420 eV, in 84 sites with one mean-value k-point. The search then went on from its low forms and hops in 252 sites with one mean-value k-point. In all it took 331 relaxations and 280 bands in r²SCAN. r²SCAN's barrier is from single points on the deciding structures, at 520 eV with 2×2×2 k-points. HSE06's adds to each of those the change from r²SCAN to HSE06 in the 84-site cell, where both relaxed the forms and the bands. HSE06 had no search of its own. The barrier has no spin polarisation. Single points at 420 eV, with the searches' k-points, then tested the lowest form and the highest saddle against r²SCAN's triplet and, if that lay under 2.5 eV above, against a start with opposite spins. Warnings about magnetism can come from those. A charged cell has a uniform background, and no correction, which would nearly cancel in a barrier. There is no zero-point, thermal, spin–orbit or added dispersion term.", "known_errors": "Against measured barriers of interstitials, r²SCAN missed 13 in covalent semiconductors, mostly silicon, by 0.11 eV on average (at worst 0.75 too low); 5 of H, Li and He in TiO₂, SnO₂ and In₂O₃ by 0.42 eV on average (at worst 1.15 too low); and 10 loosely measured ones, most in nitrides, by 0.43 eV on average (at worst 1.15 too low). HSE06 did about as well. None was of a halogen or in HfO₂, ZrO₂ or Al₂O₃, and a measured barrier can include trapping or be along a harder direction. The search can miss a lower form or path. A second one, with other random starts and twice the effort, moved 3 of 97 barriers by over 0.1 eV. VASP, on the same structures, came within 0.02 eV of 18 r²SCAN barriers of closed-shell defects in hosts with a gap, on average, and 0.11 at worst.", "doubts": ["Some of these results are doubtful; see the notes after them."], "migration_barrier_eV": {"r2SCAN": 1.53, "HSE06": 1.5}, "r2SCAN_barrier_is_for_travel": "along [0 1 0]", "directions": {"about": "These are r²SCAN's as relaxed, and those by extent count from form A. Directions and planes are in the conventional cell, and stand for their equivalents, which together may span more dimensions than one path does. All but the lowest had a lighter search, and so are upper bounds.", "r2SCAN_barriers_by_extent_of_travel_eV": {"along [0 1 0]": 1.53, "within the (0 0 1) plane": 1.65}}, "path": {"about": "Structures and energies here are r²SCAN's as relaxed, before the final single points, and energies count from form A. A letter stands for all of a form's copies by symmetry, and a hop may be taken either way. Up to five of the lowest forms are listed, with those on the path. Other atoms than those named may lie well off their sites.", "forms": {"A": {"r2SCAN_energy_eV": 0.0, "is": "Sb between the sites, with a displaced In atom 2.5 Å from it. Nearest to the guest are 4 O at 1.93 to 2.05 Å."}, "B": {"r2SCAN_energy_eV": 0.06, "is": "Sb on a site of Ga, with a displaced Ga atom 2.8 Å from it. Nearest to the guest are 3 O at 1.96 to 2.01 Å."}, "C": {"r2SCAN_energy_eV": 0.07, "is": "Sb on a site of Zn, with a displaced Zn atom 3.0 Å from it. Nearest to the guest are 4 O at 2.05 to 2.18 Å and 1 O at 2.41 Å."}, "D": {"r2SCAN_energy_eV": 0.12, "is": "Sb 0.3 Å from a site of Ga, with a displaced Ga atom 3.0 Å from it. Nearest to the guest are 4 O at 2.04 to 2.14 Å."}, "E": {"r2SCAN_energy_eV": 0.17, "is": "Sb between the sites, with a displaced In atom 2.5 Å from it. Nearest to the guest are 4 O at 1.95 to 2.02 Å."}, "F": {"r2SCAN_energy_eV": 1.01, "is": "Sb between the sites. Nearest to the guest are 4 O at 2.03 to 2.10 Å."}}, "hops": [{"hop": 1, "between": ["F", "A"], "largest_moves": "Sb by 1.9 Å", "r2SCAN_energies_along_it_eV": [1.01, 1.19, 1.53, 1.01, 0.89, 0.87, 0.4, 0.0], "is_the_highest": true}], "a_sequence_of_hops_that_repeats": [1, 1], "at_the_highest_saddle": "Nearest to the guest are 4 O at 2.01 to 2.15 Å and 1 O at 2.45 Å."}, "r2SCAN_as_relaxed_by_sites_in_the_supercell_eV": {"84": 1.6, "252": 1.53, "84, for the larger cell's form and saddle": 1.54}, "structures": {"about": "The cells are the host's r²SCAN ones. The atoms are those within 4.5 Å of the guest, in Å from it, as r²SCAN relaxed them. The saddle needn't lie beside the lowest form.", "space_group": "P2/m (10)", "conventional_cell_ang": [[5.758, 0.0, 0.0], [0.0, 3.296, 0.0], [-2.003, 0.0, 8.598]], "supercell_ang": [[7.76, 9.887, -8.598], [7.76, -9.887, -8.598], [-9.513, 9.887, -8.598]], "lowest_form": ["Sb 0.00 0.00 0.00", "O 0.10 0.00 -1.93", "O -1.05 -1.74 -0.05", "O -1.05 1.74 -0.05", "O 2.05 0.00 -0.12", "In 0.01 0.00 2.55", "Ga 2.09 0.00 -2.12", "Zn -1.09 1.84 -2.09", "Zn -1.09 -1.84 -2.09", "O 1.03 -1.81 2.34", "O 1.03 1.81 2.34", "O -2.10 0.00 2.43", "In -0.01 3.34 1.18", "In -0.01 -3.34 1.18", "In 2.90 1.69 1.21", "In 2.90 -1.69 1.21", "In -2.95 1.66 1.18", "In -2.95 -1.66 1.18", "O 1.88 3.24 0.04", "O 1.88 -3.24 0.04", "O -3.80 0.00 0.04", "O 2.87 1.68 -2.18", "O 2.87 -1.68 -2.18", "O 0.09 3.35 -2.26", "O 0.09 -3.35 -2.26", "O -3.00 -1.66 -2.15", "O -3.00 1.65 -2.15", "Ga 1.93 3.30 -1.92", "Ga 1.93 -3.31 -1.92", "Ga -3.88 0.00 -1.91", "O 3.75 0.00 2.30", "O -1.93 3.23 2.29", "O -1.93 -3.23 2.29", "O 1.82 0.00 -4.06"], "highest_saddle": ["Sb 0.00 0.00 0.00", "O 1.17 1.64 -0.02", "O -1.71 1.04 0.28", "O 0.40 0.31 2.08", "O 1.80 -1.18 -0.01", "O -0.36 -1.15 -2.14", "Zn -1.62 0.52 -2.12", "In -0.76 -1.58 2.11", "Ga 1.60 -1.28 -2.05", "In 2.56 0.41 1.43", "In -0.78 2.29 1.80", "O -0.47 2.08 -2.20", "Ga 1.42 2.06 -1.98", "O -1.49 -2.81 0.39", "O 2.38 0.43 -2.18", "Zn -1.43 -2.82 -1.64", "In -3.55 0.49 1.22", "O -2.75 -1.16 2.46", "O 0.60 -3.07 2.37", "In 2.41 -2.90 1.22", "O -3.51 0.44 -1.99", "O -1.52 3.79 0.38", "Zn -1.46 3.70 -1.59", "O -2.79 2.13 2.48", "O 2.39 -2.94 -2.08", "O 3.36 -1.28 2.41", "O 4.32 0.47 0.26", "Zn 0.38 0.43 4.35", "O -1.38 0.43 -4.14", "O 1.43 -1.25 -4.03", "O 0.55 3.81 2.28", "O -0.68 -1.26 4.26"]}, "notes_on_the_results": {"doubts": ["In r²SCAN a form with the displaced host atom further from the guest, or the host further rearranged, lies up to 0.3 eV below the lowest compact form. It isn't the zero here, so the barrier may be too low by that much, or the defect may break up before it travels."]}, "warnings_in_any_run_including_those_set_aside": {"cutoff_below_recommended": "The cutoff of 420 eV is below the recommended 500 eV.", "barrier_in_doubt": "The path is highest at an end point, so it has no barrier, to the accuracy of force_tolerance.", "neb_end_point": "The last end point is at least 0.115 eV higher than another geometry on the same side of the energy maximum, so the barrier from this end point is underestimated.", "lost_moment": "An atom or the cell lost its initial magnetic moment."}, "run_times": ["a first look at one charge, with several r²SCAN relaxations side by side, in our DFT code (85 atoms): 178 s on 16 vCPUs (AMD EPYC).", "a stretch of the search, which is many r²SCAN relaxations and elastic bands, in our DFT code, 13 runs (85 to 253 atoms): 1,804 to 7,204 s each on 16 vCPUs (AMD EPYC).", "r²SCAN single point, in our DFT code, 2 runs (85 atoms): 18 to 19 s each on 16 vCPUs (AMD EPYC).", "r²SCAN single point, at the higher cutoff and on the finer mesh, in our DFT code, 7 runs (253 atoms): 268 to 1,084 s each on 16 vCPUs (AMD EPYC, Intel Xeon).", "relaxations in r²SCAN and then in HSE06, in our DFT code, 3 runs (85 atoms): 80 to 106 s each on 16 vCPUs (AMD EPYC).", "elastic bands in r²SCAN and then in HSE06, with their ends' relaxations, in our DFT code, 4 runs (85 atoms): 343 to 612 s each on 16 vCPUs (AMD EPYC).", "HSE06 single point, in our DFT code (85 atoms): 57 s on 16 vCPUs (AMD EPYC).", "r²SCAN single points that test a closed shell against spin-polarised states, in our DFT code (253 atoms): 736 s on 16 vCPUs (AMD EPYC).", "r²SCAN and HSE06 single points that test a closed shell against spin-polarised states, in our DFT code, 2 runs (85 atoms): 288 to 360 s each on 16 vCPUs (AMD EPYC)."]}